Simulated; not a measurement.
{"formula": "CaLa3", "space_group": "R-3m", "property": "a calculation that gave no result", "of": {"calculation": "the spins' linear response", "settings": {"transition": "Néel", "functional": "r2SCAN"}}, "method": {"name": "the spins' linear response, for the crystal as relaxed in r²SCAN", "program": "dft"}, "caution": "The crystal's structure or ground state is in some doubt; see the notes after the results.", "structure": {"cell": {"a": 3.797, "c": 37.762}, "sites": [["Ca", "3a", 0, 0, 0], ["La", "3b", 0, 0, 0.5], ["La", "6c", 0, 0, 0.2467]], "relaxed_in": "r²SCAN", "starting_structure": "a calculated one from the Alexandria database"}, "ground_state": {"method": "r²SCAN", "program": "dft", "energy_above_hull_meV_per_atom": 26, "magnetic_order": "antiferromagnetic"}, "notes_on_the_results": {"notes": ["The calculation in r²SCAN gave no ordering temperature. In this calculation the moments die, so there is nothing to couple.", "The remaining notes are on the crystal's structure and ground state.", "Only some starts reach its moments, and DFT often gives such a metal moments that the real one lacks, so this one's may not be real."]}, "run_times": {"this_calculation": ["r²SCAN single point (8 atoms, 49 k-points, spin-polarised, light settings): 19 s on 4 vCPUs (AMD EPYC)."]}}